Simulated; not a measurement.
{"formula": "Ba2InCrTe5", "space_group": "Cmc2_1", "property": "altermagnetism and spin splitting", "method": {"name": "r²SCAN+rVV10", "program": "dft", "known_error": "Its classing of a given order agreed with a second analysis for all 137 antiferromagnets in our tests, so it is as sure as the calculated order and structure."}, "notes": ["The values leave out spin–orbit coupling.", "The remaining notes are on the crystal's structure and ground state.", "Without a U, the gap in r²SCAN+rVV10 of a compound with moments on an open d shell can be several times too narrow.", "With spin–orbit coupling a gap in r²SCAN+rVV10 is usually too narrow, so it needn't be nearer the real one than the gap without.", "r²SCAN+rVV10 can choose the wrong magnetic order, or give one to a crystal that really has none."], "caution": "The crystal's structure or ground state is in some doubt; see the notes after the results.", "structure": {"cell": {"a": 4.43, "b": 20.129, "c": 13.869}, "sites": [["Ba", "4a", 0, 0.1203, 0], ["Ba", "4a", 0, 0.1341, 0.3749], ["In", "4a", 0, 0.4397, 0.2501], ["Cr", "4a", 0, 0.2082, 0.6642], ["Te", "4a", 0, 0.0633, 0.6285], ["Te", "4a", 0, 0.2875, 0.0364], ["Te", "4a", 0, 0.3028, 0.301], ["Te", "4a", 0, 0.3459, 0.6835], ["Te", "4a", 0, 0.4956, 0.9212]], "relaxed_in": "r²SCAN+rVV10", "starting_structure": "a calculated one from the Alexandria database"}, "values": {"is_altermagnet": false, "largest_spin_moment_within_a_sphere_μB": 3.32, "best_other_order_less_best_altermagnet_meV_per_magnetic_atom": -1.8}, "ground_state": {"method": "r²SCAN+rVV10", "program": "dft", "energy_above_hull_meV_per_atom": 62, "magnetic_order": "antiferromagnetic"}, "notes_on_the_results": {"notes": ["In the calculated order, spins are parallel out to 9.75 Å, and opposed in all of the Cr–Cr pairs at 10.31 Å and in all at 10.88 Å. The real crystal's pattern can be another.", "It isn't an altermagnet, since a translation takes one spin's atoms to the other's, which makes the two spins' bands the same at every k-point. Of the orders that were searched, the best altermagnet lies 1.8 meV per Cr higher. That compares the best order of each sort on the structure and k-points of the search's rougher runs, and so leaves out what each gains by relaxing.", "The remaining notes are on the crystal's structure and ground state.", "The ground state's band edges weren't searched for again with spin–orbit coupling, so its gap with that may be too wide."]}}